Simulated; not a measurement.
{"material": "amorphous In₅₈Zn₂₄Ga₁₈ oxide", "family": "amorphous oxide semiconductors", "design": {"base": "In", "second": "Zn", "second_percent": 24, "third": "Ga", "third_percent": 18, "fourth": null, "fourth_percent": 0}, "nominal_atomic_percent": {"Ga": 7.56, "In": 24.37, "O": 57.98, "Zn": 10.08}, "method": "One cell of this glass, which learned potentials quenched from the melt and DFT then relaxed. One cell's values scatter about the glass's. Springs kept the hot anions from pairing. So fast a quench leaves more disorder than a real glass has, and the composition may really crystallise or unmix. VASP then calculated the cells in r²SCAN+rVV10 at one k-point, without spin. A cell counts as relaxed if no force is over 0.15 eV/Å. A learned potential proposes how the ions follow a strain or a field, and directions in which it slides are pinned. That can leave one cell's modulus a fifth too high. The moduli are Voigt's averages, an upper bound. Neighbours are counted within 1.32 times the cation's usual distance to its three nearest anions, and their means are over the cations. The mean bond length averages each kind of bond's median. The formation energy is from the elements' crystals and molecules, whose runs had their own cutoff and k-meshes, with no correction. The electrons' responses are plain r²SCAN's. ε∞ is from our DFT code, by perturbation theory on a 3×3×3 mesh, with the cells as VASP had relaxed them. The ions' part of κ is VASP's, with Born charges from a finite field at one k-point. The spectrum is VASP's, of independent electrons on a 3×3×3 mesh, with the empty bands raised by HSE06's shift. Tauc's line is fitted where α is 30,000 to 200,000 per cm, and no gap is given where it ends well below the cells' lowest transitions. The index is at 633 nm, from our DFT code's ε∞, with that spectrum's dispersion.", "check_against_measurements": {"summary": "Against measurements on dense films and bulk glasses of oxides and oxynitrides, this method's mean error, and its root-mean-square error in a change, were: density 1% low and 5% (45 cases); Young's modulus 18% low and 21% (29 cases); index 1% high and 3% (34 cases); dielectric constant κ 3% low and 37% (76 cases); Tauc gap 13% low and 23% (31 cases, and 1 with no value). Over amorphous materials of all sorts, they were 1% high and 2% for 50 bond lengths, and 1% high and 13% for 53 coordination numbers. No formation energy or thermal conductivity was compared. Those cases had ε∞ from VASP's finite field at one k-point, so the index and κ with our DFT code's ε∞ haven't been compared with measurements.", "properties": {"density": {"bar": "met", "least_change_taken_as_resolved": "12%"}, "Young's modulus": {"bar": "missed, with an error in a change of 21% (23% among films), against a bar of 11% and 64% for predicting no change", "least_change_taken_as_resolved": "26%"}, "refractive index": {"bar": "missed, with an error in a change of 4.1% among films, against a bar of 3.5% and 19% for predicting no change", "least_change_taken_as_resolved": "7%"}, "dielectric constant κ": {"bar": "missed, with an error in a change of 37% (45% among films), against a bar of 15% and 90% for predicting no change", "least_change_taken_as_resolved": "57%"}, "mean bond length": {"bar": "missed, with an error in a change of 2.7% among films, against a bar of 2% and 22% for predicting no change", "least_change_taken_as_resolved": "4%"}, "mean coordination number": {"bar": "missed, with an error in a change of 13% (15% among films), against a bar of 10% and 69% for predicting no change", "least_change_taken_as_resolved": "17%"}}}, "atoms_in_the_cell": {"Ga": 8, "In": 24, "O": 58, "Zn": 10}, "density_g_per_cm3": 6.268, "youngs_modulus_gpa": 100.304, "mean_coordination": 4.929, "mean_bond_length_angstrom": 2.067, "formation_energy_ev_per_atom": -1.768, "static_dielectric_constant": 13.735, "refractive_index": 2.148, "bulk_modulus_gpa": 90.369, "shear_modulus_gpa": 38.138, "electronic_dielectric_constant": 4.322, "hse06_gap_between_levels_at_gamma_ev": 2.294, "failures": [], "structure_from_the_learned_potential": {"cubic_cell_side_angstrom": 10.945, "positions_angstrom": {"Ga": [[3.073, 1.802, 1.763], [8.339, 0.763, 10.475], [9.153, 4.316, 4.941], [1.723, 5.078, 7.4], [4.403, 8.293, 3.075], [1.281, 7.874, 1.639], [5.474, 8.934, 9.116], [5.679, 10.554, 1.367]], "In": [[5.173, 0.921, 4.293], [9.876, 8.922, 3.762], [2.376, 7.299, 9.407], [3.309, 10.787, 7.171], [10.753, 5.653, 10.277], [0.601, 1.912, 8.262], [2.693, 2.714, 5.297], [8.024, 1.857, 2.854], [0.453, 3.574, 2.685], [0.058, 0.896, 5.053], [9.919, 6.834, 6.743], [5.991, 1.351, 8.041], [4.155, 7.33, 6.177], [3.867, 4.611, 2.891], [7.135, 8.979, 6.145], [5.684, 3.044, 0.144], [8.265, 8.673, 0.517], [5.024, 4.723, 8.539], [6.104, 4.224, 5.603], [10.918, 0.055, 1.616], [1.157, 6.57, 4.348], [8.406, 4.854, 1.457], [5.579, 6.865, 0.493], [8.445, 3.687, 8.32]], "O": [[4.261, 7.829, 9.944], [6.483, 0.468, 2.738], [2.983, 5.309, 8.842], [9.385, 10.284, 9.866], [4.14, 10.171, 3.574], [4.288, 0.787, 0.778], [0.415, 6.078, 8.253], [4.143, 4.215, 4.927], [7.563, 5.259, 4.587], [9.594, 1.993, 9.052], [2.34, 6.23, 6.09], [4.823, 10.676, 8.883], [0.741, 2.74, 4.507], [7.028, 10.451, 0.113], [2.184, 0.684, 8.744], [3.69, 2.165, 3.418], [9.648, 7.496, 10.29], [1.751, 3.289, 7.098], [1.51, 6.668, 0.226], [9.076, 0.635, 4.309], [1.875, 4.998, 3.144], [2.154, 0.66, 5.561], [1.033, 9.456, 0.685], [8.109, 8.243, 4.54], [0.856, 3.505, 9.828], [9.28, 3.583, 3.225], [7.042, 1.938, 9.807], [10.525, 5.46, 5.302], [2.525, 7.996, 3.105], [10.792, 0.122, 7.03], [7.574, 6.783, 1.645], [5.34, 8.767, 1.539], [4.682, 1.211, 6.363], [2.82, 9.049, 6.141], [4.326, 2.748, 9.425], [9.343, 1.496, 0.991], [9.088, 3.074, 6.329], [5.805, 5.059, 10.408], [10.874, 7.327, 2.764], [5.479, 8.65, 7.292], [7.485, 0.082, 7.026], [6.846, 7.971, 9.966], [0.573, 10.357, 3.585], [3.636, 3.499, 1.037], [8.858, 4.519, 10.237], [0.059, 8.198, 5.508], [4.834, 6.328, 2.374], [6.449, 3.379, 7.558], [5.41, 7.79, 4.57], [8.736, 8.479, 7.484], [1.275, 8.822, 8.65], [5.379, 5.815, 6.884], [9.262, 9.726, 1.941], [8.437, 5.693, 7.672], [10.498, 4.573, 1.148], [6.951, 3.363, 1.717], [6.727, 2.347, 4.688], [1.248, 1.789, 1.579]], "Zn": [[3.575, 0.859, 9.959], [10.171, 2.943, 10.809], [8.176, 7.081, 8.924], [9.193, 10.385, 7.929], [10.913, 9.067, 10.012], [8.112, 1.474, 5.798], [2.692, 3.766, 10.211], [6.983, 6.879, 3.627], [2.377, 9.941, 4.282], [0.901, 9.271, 6.852]]}}, "structure_relaxed_by_dft": {"cubic_cell_side_angstrom": 10.905, "positions_angstrom": {"Ga": [[3.056, 1.803, 1.771], [8.323, 0.781, 10.405], [9.146, 4.278, 4.938], [1.699, 5.049, 7.359], [4.402, 8.269, 3.075], [1.284, 7.842, 1.626], [5.457, 8.914, 9.106], [5.663, 10.517, 1.34]], "In": [[5.181, 0.904, 4.29], [9.824, 8.935, 3.745], [2.373, 7.268, 9.345], [3.292, 10.71, 7.172], [10.714, 5.631, 10.236], [0.562, 1.89, 8.216], [2.732, 2.667, 5.319], [8.005, 1.841, 2.848], [0.473, 3.591, 2.673], [0.056, 0.908, 5.025], [9.87, 6.81, 6.707], [5.933, 1.359, 8.028], [4.132, 7.295, 6.168], [3.873, 4.59, 2.903], [7.057, 8.922, 6.103], [5.637, 3.011, 0.166], [8.251, 8.65, 0.484], [5.014, 4.704, 8.511], [6.106, 4.222, 5.584], [10.886, 0.061, 1.579], [1.155, 6.572, 4.33], [8.361, 4.833, 1.451], [5.567, 6.832, 0.498], [8.404, 3.649, 8.312]], "O": [[4.239, 7.802, 9.934], [6.474, 0.46, 2.718], [2.978, 5.288, 8.795], [9.364, 10.229, 9.835], [4.13, 10.15, 3.552], [4.288, 0.82, 0.77], [0.405, 6.075, 8.216], [4.142, 4.21, 4.943], [7.569, 5.247, 4.567], [9.539, 1.959, 9.057], [2.335, 6.204, 6.061], [4.777, 10.652, 8.874], [0.797, 2.722, 4.468], [6.991, 10.415, 0.059], [2.133, 0.67, 8.722], [3.706, 2.168, 3.417], [9.626, 7.466, 10.232], [1.723, 3.255, 7.072], [1.523, 6.635, 0.214], [9.039, 0.591, 4.3], [1.889, 5.021, 3.113], [2.122, 0.633, 5.579], [1.069, 9.435, 0.667], [8.074, 8.228, 4.509], [0.831, 3.51, 9.771], [9.267, 3.541, 3.221], [7.008, 1.967, 9.774], [10.529, 5.418, 5.3], [2.524, 7.97, 3.103], [10.707, 0.127, 6.998], [7.557, 6.767, 1.627], [5.325, 8.731, 1.523], [4.624, 1.227, 6.339], [2.805, 8.998, 6.099], [4.298, 2.736, 9.37], [9.303, 1.498, 0.997], [9.107, 3.025, 6.332], [5.776, 5.025, 10.388], [10.819, 7.323, 2.753], [5.411, 8.647, 7.277], [7.406, 0.066, 7.019], [6.827, 7.922, 9.925], [0.578, 10.341, 3.546], [3.604, 3.504, 1.034], [8.811, 4.51, 10.2], [0.035, 8.181, 5.476], [4.854, 6.307, 2.405], [6.429, 3.362, 7.522], [5.418, 7.793, 4.587], [8.65, 8.418, 7.444], [1.314, 8.819, 8.592], [5.392, 5.817, 6.872], [9.23, 9.71, 1.91], [8.405, 5.631, 7.616], [10.458, 4.589, 1.155], [6.905, 3.352, 1.737], [6.724, 2.335, 4.686], [1.234, 1.795, 1.546]], "Zn": [[3.512, 0.859, 9.938], [10.154, 2.93, 10.804], [8.13, 6.998, 8.89], [9.129, 10.3, 7.893], [10.904, 9.033, 9.955], [8.093, 1.439, 5.806], [2.668, 3.762, 10.171], [6.969, 6.858, 3.595], [2.363, 9.902, 4.26], [0.882, 9.263, 6.803]]}}, "run_times": ["r²SCAN response to a field in our DFT code, 3 runs (100 atoms): 26 to 36 s each on one H100."]}